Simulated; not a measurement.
{"property": "binding energies and charge levels of a defect pair", "host": "β-Ga₂O₃", "formula": "Ga2O3", "space_group": "C2/m", "defect": "Hf on a site of Ga next to Ti on a site of Ga", "symbol": "Hf_Ga–Ti_Ga", "method": "The defects' values and the gaps are calculated by DFT, and not measured. The main ones are the hybrid HSE06's, with PBE0's and r²SCAN's beside them where those were obtained. The program is the DFT code, a plane-wave PAW code, at 420 eV, with one mean-value k-point in each supercell. In every functional the cell is held at r²SCAN's lattice, and the host's sites and the distances between them are r²SCAN's. At each charge r²SCAN relaxed many starts in the small cell (sites, bonds made or broken, spins and random moves), and the best of those in the main cell. HSE06 then relaxed the best few at the charges that might be stable, with further starts where a carrier might settle on one atom. PBE0, whose gap is wider, relaxed HSE06's lowest states again. Charged cells have Kumagai and Oba's correction (Phys. Rev. B 89, 195205), by our own code, with the static permittivity. Band edges are the perfect crystal's in the same functional, a hybrid's from a coarse mesh plus r²SCAN's change to a fine one, and they aren't shifted to the measured gap. As a check of the size, r²SCAN's lowest structures were relaxed again in the large cell. There is no spin–orbit coupling, dispersion term or vibrational energy. Each run's spin is collinear and fixed. Open shells with no net spin were tried only on dangling bonds in a covalent crystal, or where some moments had turned over by themselves. Holes on separate anions were mostly tried only with parallel spins, so their net spin is undecided.", "known_error": "Against 60 measured levels of pairs, most of them in Si and none a deep one in an oxide, this method's HSE06 missed by 0.09 eV on average and by at most 0.42, so close levels or spins may be in the wrong order, and 14 of the 60 came out metastable or at or beyond a band's edge. Against 18 measured binding energies HSE06 missed by 0.21 eV on average and by at most 0.74, nearly always binding too strongly. Other functionals' values weren't checked against measurements. Levels in wide-gap oxides and nitrides are probably less sure, since they move with the share of exact exchange. The large cell moved about 95% of r²SCAN's levels and bindings by 0.09 eV or less, though it tends to move a layered host's further. Searching 61 defects again, with three times the random moves, found a lower state in HSE06 for 5 of them, by 0.2 to 0.5 eV, and at 7 of 183 stable charges.", "definitions": "The two parts are nearest neighbours of their kinds of site, and an interstitial lies beside its partner or on an atom beside it. A binding energy is the separate parts' energy less the pair's, so it's positive where they attract. At a fixed charge the parts share it in the cheapest way that their counted states allow, which may leave a hole (h⁺) or an electron (e⁻) to the crystal. At a given Fermi level each has its own stable charge, and electrons come and go at that level. A neutral defect is the lowest of its neutral state and its charged ones with their carriers given to the crystal, at the band's edge or self-trapped. Each charge has the lowest sites, shape and spin that were found for it, so a level may join states on unlike sites. Levels are thermodynamic. Stable charges, structures and unlabelled values are HSE06's. A level at or just beyond an edge is of a localised state, and may lie inside the real gap, above all where HSE06's is too narrow. Another functional's values are for the same charges, from its own valence band, and may lie outside its own gap. They're left out where no such state was obtained in it, or its lowest isn't counted. A state isn't counted if a carrier has over 30% of its weight spread on the far half of the atoms, so shallow, hydrogen-like levels are missing, and such a donor or acceptor shows as charged across the gap. Nor is one in which the host breaks down at an extreme charge, by joining its anions with more holes than the parts bring or by further atoms leaving their sites, though most that have a milder charge's shape do count, as do most pairs with v_O at +2. Such states weren't searched in full. A state's energy is its cell's less the perfect cell's, with its electrons exchanged at the valence band's top and no reservoir for its atoms. Its nearest atoms are in Å from its middle. An atom's moment is the spin in its share of the cell, which can be a neighbour's dangling bond's. A small v is a vacancy.", "band_gap_eV": {"HSE06": 4.18, "PBE0": 4.9, "r2SCAN": 3.03}, "binding_energies": {"at_fixed_charge": [{"reaction": "Hf_Ga(+1) + Ti_Ga(+1) → Hf_Ga–Ti_Ga(+2)", "binding_eV": {"HSE06": -0.3, "PBE0": -0.3, "r2SCAN": -0.28, "r2SCAN_in_the_large_cell": -0.25}}, {"reaction": "Hf_Ga(+1) + Ti_Ga(0) → Hf_Ga–Ti_Ga(+1)", "binding_eV": {"HSE06": 0.08, "PBE0": 0.08, "r2SCAN": 0.11, "r2SCAN_in_the_large_cell": 0.11}}], "by_fermi_level_in_HSE06": [{"fermi_level": "the host's own trapped hole's", "reaction": "Hf_Ga(+1) + Ti_Ga(+1) → Hf_Ga–Ti_Ga(+2)", "binding_eV": {"HSE06": -0.3}}, {"fermi_level": "mid-gap", "reaction": "Hf_Ga(+1) + Ti_Ga(+1) → Hf_Ga–Ti_Ga(+2)", "binding_eV": {"HSE06": -0.3}}, {"fermi_level": "the conduction band's bottom", "reaction": "Hf_Ga(+1) + Ti_Ga(0) → Hf_Ga–Ti_Ga(+1)", "binding_eV": {"HSE06": 0.08}}], "between_neutral_defects_in_HSE06": {"binding_eV": {"HSE06": 0.08}, "with_their_carriers_in_the_crystal": ["Hf_Ga–Ti_Ga(+1)", "Hf_Ga(+1)"]}}, "stable_charges_in_HSE06": [2, 1], "charge_transition_levels": [{"transition": "(+2/+1)", "above_valence_band_eV": {"HSE06": 3.14, "PBE0": 3.52, "r2SCAN": 2.6, "r2SCAN_in_the_large_cell": 2.62}, "below_conduction_band_in_HSE06_eV": 1.04}], "parts_alone": {"Hf_Ga": {"stable_charges_in_HSE06": [1], "charge_transition_levels": []}, "Ti_Ga": {"stable_charges_in_HSE06": [1, 0], "charge_transition_levels": [{"transition": "(+1/0)", "above_valence_band_eV": {"HSE06": 3.52, "PBE0": 3.9, "r2SCAN": 2.99, "r2SCAN_in_the_large_cell": 2.99}, "below_conduction_band_in_HSE06_eV": 0.66}]}}, "states": [{"method": "HSE06", "charge": 2, "stable_for_fermi_levels_eV": [0.0, 3.14], "net_spin_μB": 0, "structure": "One Hf lies on a 6-fold site of Ga, with 6 O at 2.01 to 2.16 Å. One Ti lies on a 6-fold site of Ga, with 6 O at 1.85 to 2.12 Å. Those two atoms are 3.25 Å apart.", "energy_eV": {"HSE06": -10666.888}, "of_which_Kumagai_Oba_correction_eV": 0.978, "nearest_atoms": ["Hf -0.89 -0.77 -1.12", "Ti 0.89 0.77 1.12", "O 0.56 2.23 2.20", "O 0.57 -0.73 2.19", "O 2.77 0.75 1.36", "O -0.53 -2.37 -2.27", "O -0.54 0.84 -2.27", "O -2.89 -0.76 -1.41", "O -1.02 0.75 0.41", "O 1.01 2.24 -0.38", "O 1.09 -0.73 -0.37", "O -1.01 -2.28 0.40"], "next_state_found": {"method": "HSE06", "higher_by_eV": {"HSE06": 0.06}, "net_spin_μB": 0, "structure": "One Hf lies on a 6-fold site of Ga, with 6 O at 2.00 to 2.17 Å. One Ti lies on a 6-fold site of Ga, with 6 O at 1.84 to 2.13 Å. Those two atoms are 3.16 Å apart."}}, {"method": "HSE06", "charge": 1, "stable_for_fermi_levels_eV": [3.14, 4.18], "net_spin_μB": 1, "structure": "One Hf lies on a 6-fold site of Ga, with 6 O at 2.00 to 2.16 Å. One Ti lies on a 6-fold site of Ga, with 6 O at 1.96 to 2.17 Å. Those two atoms are 3.10 Å apart. Its largest moments, in μB, are 0.88 on Ti.", "energy_eV": {"HSE06": -10663.744}, "of_which_Kumagai_Oba_correction_eV": 0.339, "nearest_atoms": ["Hf 0.00 1.55 -0.03", "Ti 0.00 -1.55 0.03", "O -1.93 -1.47 -0.33", "O 0.36 -3.08 -1.16", "O 0.39 0.01 -1.26", "O 0.36 3.16 -1.20", "O -2.00 1.55 -0.35", "O 1.92 -1.47 0.71", "O -0.14 -3.08 1.44", "O 1.98 1.55 0.70", "O -0.14 0.06 1.48", "O -0.14 3.11 1.45"]}], "search": {"charges_tried": [0, 1, 2, 3], "r2SCAN_relaxations_in_the_small_cell": 240, "r2SCAN_relaxations_in_the_main_cell": 13, "HSE06_relaxations": 4}, "host_crystal": {"lattice": "relaxed in r²SCAN", "primitive_cell_Å": ["0.0000 3.0389 0.0000", "-1.3883 0.0000 5.6397", "6.1273 -1.5195 0.0024"], "atoms_Å": ["Ga 0.7000 0.0000 1.6630", "Ga 4.0390 1.5195 3.9792", "Ga 3.9246 0.0000 1.0480", "Ga 0.8144 1.5195 4.5941", "O 1.1667 0.0000 3.4363", "O 3.5723 1.5195 2.2059", "O 2.0360 0.0000 0.3591", "O 2.7030 1.5195 5.2830", "O 5.0319 0.0000 4.2674", "O -0.2929 1.5195 1.3748"], "static_permittivity_in_r2SCAN_xx_yy_zz": [10.2, 10.4, 12.2], "supercells": {"small": {"atoms": 80, "nearest_image_Å": 9.5}, "main": {"atoms": 170, "nearest_image_Å": 12.6, "matrix": [[-2, -2, -1], [-4, 1, 0], [1, -1, -2]], "k_point": [0.23, -0.188, -0.083]}, "large": {"atoms": 340, "nearest_image_Å": 16.3}}}, "notes_on_the_results": {"notes_with_values_in_HSE06_unless_they_name_another_method": ["In HSE06 the host traps a hole by itself, 0.24 eV from the band's edge, so a further one that a defect holds no more than 0.05 eV deeper isn't counted."]}, "run_times": ["search of many r²SCAN relaxations, four at a time, in the small cell, 8 runs (80 atoms): 842 to 2,305 s each on 16 vCPUs (AMD EPYC).", "r²SCAN relaxation, in the main cell, 14 runs: 52 to 185 s each on 8 vCPUs (AMD EPYC, Intel Xeon).", "HSE06 band edges, in the primitive cell (10 atoms): 16 s on 32 vCPUs (AMD EPYC).", "r²SCAN band edges, in the primitive cell, 2 runs (10 atoms): 4 to 44 s each on 32 vCPUs (AMD EPYC).", "HSE06 relaxation, in the main cell, 5 runs: 7 to 15 s each on one H100.", "r²SCAN relaxation, in the large cell: 58 s on 32 vCPUs (AMD EPYC).", "r²SCAN relaxation, in the large cell, 2 runs: 7 to 10 s each on one H100.", "PBE0 relaxation, in the main cell, 3 runs: 6 to 12 s each on one H100.", "PBE0 band edges, in the primitive cell (10 atoms): 13 s on 32 vCPUs (AMD EPYC)."]}